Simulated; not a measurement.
{"material": "Ti2Ga3", "space_group": "P4/m (83)", "method": "Plane-wave PAW DFT in our DFT code, on a perfect, fully ordered crystal, which may really be disordered, or stable only at another pressure or temperature. The main method, r²SCAN, relaxed it at 0 K within its space group, and searched its primitive cell for a lower electronic or magnetic state. Its Fermi surface is in r²SCAN, PBEsol, LAK (the meta-GGA of Lebeda, Aschebrock and Kümmel), HSE06 and r²SCAN with spin–orbit coupling, all from that structure and any moments, with no further search. Spin–orbit coupling is left out unless it's named. The interpolated bands were cut into sheets at a row of energies, for a thermal mean at 295 K, and Chambers's formula was summed over the electrons' semiclassical orbits on them, without magnetic breakdown. Except in any section on phonons, the scattering isn't calculated. Every state is assumed to have either the same mean free path λ or the same relaxation time, whose size then cancels from the weak-field Hall coefficient.", "definitions": "The Hall tensor R is that of E = (R B) × J, and is negative for electrons. Its mean is a third of its trace. The Hall density is 1/|eR|, from that mean, and counts the carriers only for a single round pocket. ρλ is the resistivity times an equal path, and its mean is that of the mean conductivity. The Hall mobility is the size of the mean R over the mean resistivity, so in an anisotropic metal it mixes directions. It's left out where the anisotropy is extreme, or puts it above the mobility for every choice of axes. The ballistic conductance is per area of the named plane. x lies along a, y in the plane of a and b, and z at right angles to both.", "tests": "Our tests, as shares of a Hall tensor's largest component (or of 0.5e-10 m³/C, if that is more), for assumed scattering: in the main method, finer meshes and sheets moved about 4,000 metals' tensors at 0 K by a median 0.3%, about one in 100 by over 10%, and the worst by 56%. Our own sum over the triangles stands in for the orbits where the usual sheets failed, where ρλ differs over tenfold between directions, or where the tensors at 0 and 295 K lie very far apart. In PBEsol, VASP with BoltzTraP2 repeated 131 cells of up to 8 atoms within a median 2.5% for equal paths and 5% for equal times, though a tenth were over about 20% off, and the worst 73%. The finer settings moved the mean transverse magnetoresistance at 100 T nm by a median 0.3% of itself and up to 20%, where it's over 0.001%. HSE06's k-mesh is twice as coarse as the others', and neither it nor the phonons' meshes were tested.", "lab_check": "Our Hall coefficients missed their lab check, which was fixed beforehand for equal paths. In 15 nonmagnetic compounds at room temperature, two of them silicides and none an aluminide, the main method's differed from the measured ones by a median 59%, with one sign wrong, and 5 of 14 elements' signs were wrong too. For equal times the compounds' differed by 57%, with no sign wrong. With the phonons' own scattering they differed by 39%, with no sign wrong, in the 14 that gave a value. Most of the measurements are of films or were read off figures, and three doubtful ones were left out. Other studies of three of our worst misses, which we looked for only afterwards, differ from those used by up to tenfold and lie nearer to ours, so these figures may overstate our errors up to twofold.", "series": ["The Ga–Ti system: Hall coefficients"], "doubts": ["Some of these results are doubtful; see the notes after them."], "with_the_phonons'_scattering": "Its phonons weren't calculated, so its stability is unchecked too.", "Hall_coefficient_at_295_K_for_assumed_scattering_1e-10_m3_C": {"r²SCAN": {"equal_mean_free_paths": {"field along a": 2.8, "field along c": -1.01, "mean": 1.53}, "equal_relaxation_times": {"field along a": 0.324, "field along c": -2.03, "mean": -0.46}}, "PBEsol": {"equal_mean_free_paths": {"field along a": 2.34, "field along c": -1.2, "mean": 1.16}, "equal_relaxation_times": {"field along a": -0.677, "field along c": -2.6, "mean": -1.32}}, "LAK": {"equal_mean_free_paths": {"field along a": 3.03, "field along c": -0.813, "mean": 1.75}, "equal_relaxation_times": {"field along a": 1.3, "field along c": -0.944, "mean": 0.554}}, "HSE06": {"equal_mean_free_paths": {"field along a": 2.55, "field along c": -1.25, "mean": 1.28}, "equal_relaxation_times": {"field along a": 0.875, "field along c": -1.51, "mean": 0.08}}, "r²SCAN with spin–orbit coupling": {"equal_mean_free_paths": {"field along a": 2.76, "field along c": -0.95, "mean": 1.53}, "equal_relaxation_times": {"field along a": 0.196, "field along c": -1.99, "mean": -0.531}}}, "its_mean_for_equal_paths": {"sign": "All 5 methods with a value have it positive, though they share that assumption.", "range_across_methods_1e-10_m3_C": 0.59, "as_percent_of_their_mean_size": 41.0, "equal_times_give_the_opposite_sign_in": ["r²SCAN", "PBEsol", "r²SCAN with spin–orbit coupling"]}, "from_that_mean": {"LAK": {"sign": "as of holes", "Hall_density_1e22_per_cm3": 3.57, "Hall_density_per_atom": 0.554, "Hall_mobility_for_each_nm_of_path_cm2_V_s": 1.11}, "HSE06": {"sign": "as of holes", "Hall_density_1e22_per_cm3": 4.86, "Hall_density_per_atom": 0.753, "Hall_mobility_for_each_nm_of_path_cm2_V_s": 0.825}}, "by_band_in_r²SCAN_for_equal_paths": {"about": "The bands near the Fermi level, upwards in energy, but for those with next to no part. Two that a screw axis sticks together on a face of the zone count as one.", "bands": [{"percent_of_the_conductivity": 8.3, "part_of_the_mean_Hall_coefficient_1e-10_m3_C": 1.16}, {"percent_of_the_conductivity": 48.4, "part_of_the_mean_Hall_coefficient_1e-10_m3_C": 2.47}, {"percent_of_the_conductivity": 40.8, "part_of_the_mean_Hall_coefficient_1e-10_m3_C": -1.61}, {"percent_of_the_conductivity": 2.6, "part_of_the_mean_Hall_coefficient_1e-10_m3_C": -0.493}]}, "magnetoresistance": {"about": "The rise of the resistivity in a field, in % and to no finer than 0.001, for equal paths. It depends only on the field times the path. A mean is over fields and currents along x, y and z. These values have no lab check.", "transverse_mean": {"r²SCAN": {"100 T nm": 2.0, "1000 T nm": 56.0}, "PBEsol": {"100 T nm": 2.2, "1000 T nm": 57.0}, "LAK": {"100 T nm": 1.9, "1000 T nm": 55.0}, "HSE06": {"100 T nm": 1.7, "1000 T nm": 53.0}, "r²SCAN with spin–orbit coupling": {"100 T nm": 1.9, "1000 T nm": 56.0}}, "longitudinal_mean": {"r²SCAN": {"100 T nm": 0.71, "1000 T nm": 18.0}, "PBEsol": {"100 T nm": 0.84, "1000 T nm": 20.0}, "LAK": {"100 T nm": 0.7, "1000 T nm": 18.0}, "HSE06": {"100 T nm": 0.63, "1000 T nm": 18.0}, "r²SCAN with spin–orbit coupling": {"100 T nm": 0.69, "1000 T nm": 18.0}}, "in_r²SCAN_at_100_T_nm": {"field along x": {"current along x": 0.75, "current along y": 1.4, "current along z": 1.3}, "field along y": {"current along x": 1.4, "current along y": 0.75, "current along z": 1.3}, "field along z": {"current along x": 3.2, "current along y": 3.2, "current along z": 0.64}}}, "Fermi_surface": {"r²SCAN": {"rho_lambda_1e-16_ohm_m2": {"along a": 14.1, "along c": 19.4, "mean": 15.5}, "mean_speed_1e5_m_s": 4.2, "ballistic_conductance_1e15_S_m2": {"(001)": 0.394, "(100)": 0.507, "(110)": 0.508, "(101)": 0.454, "(111)": 0.469}}, "PBEsol": {"rho_lambda_1e-16_ohm_m2": {"along a": 14.2, "along c": 19.2, "mean": 15.6}, "mean_speed_1e5_m_s": 3.76, "ballistic_conductance_1e15_S_m2": {"(001)": 0.402, "(100)": 0.504, "(110)": 0.504, "(101)": 0.454, "(111)": 0.468}}, "LAK": {"rho_lambda_1e-16_ohm_m2": {"along a": 14.4, "along c": 19.4, "mean": 15.7}, "mean_speed_1e5_m_s": 4.25, "ballistic_conductance_1e15_S_m2": {"(001)": 0.393, "(100)": 0.499, "(110)": 0.5, "(101)": 0.45, "(111)": 0.464}}, "HSE06": {"rho_lambda_1e-16_ohm_m2": {"along a": 14.0, "along c": 20.0, "mean": 15.6}, "mean_speed_1e5_m_s": 5.4, "ballistic_conductance_1e15_S_m2": {"(001)": 0.383, "(100)": 0.509, "(110)": 0.51, "(101)": 0.45, "(111)": 0.467}}, "r²SCAN with spin–orbit coupling": {"rho_lambda_1e-16_ohm_m2": {"along a": 14.1, "along c": 19.4, "mean": 15.5}, "mean_speed_1e5_m_s": 4.19, "ballistic_conductance_1e15_S_m2": {"(001)": 0.394, "(100)": 0.506, "(110)": 0.507, "(101)": 0.454, "(111)": 0.469}}}, "at_0_K": {"Hall_coefficient_1e-10_m3_C": {"r²SCAN": {"equal_mean_free_paths": {"field along a": 3.02, "field along c": -0.87, "mean": 1.72}, "equal_relaxation_times": {"field along a": 0.641, "field along c": -2.08, "mean": -0.267}}}, "largest_change_of_a_component_with_finer_meshes_and_sheets_in_r²SCAN": {"equal_mean_free_paths": {"1e-10_m3_C": 0.004, "percent_of_the_largest_component": 0.1}, "equal_relaxation_times": {"1e-10_m3_C": 0.005, "percent_of_the_largest_component": 0.2}}}, "copper_calculated_likewise": {"Hall_coefficient_at_295_K_1e-10_m3_C": {"with_the_phonons'_scattering": {"r²SCAN": -0.399, "PBEsol": -0.389, "RPBE": -0.477}, "equal_mean_free_paths": {"r²SCAN": -0.357, "PBEsol": -0.358, "LAK": -0.35, "HSE06": -0.375}, "equal_relaxation_times": {"r²SCAN": -0.452, "PBEsol": -0.453, "LAK": -0.444, "HSE06": -0.472}}, "transverse_magnetoresistance_at_100_T_nm_percent": {"r²SCAN": 0.027, "PBEsol": 0.027, "LAK": 0.027, "HSE06": 0.028}}, "structure_in_r²SCAN": {"conventional_cell": {"lengths_A": [6.2398, 6.2398, 3.978], "angles_deg": [90.0, 90.0, 90.0]}, "primitive_vectors_A": [[6.2398, 0.0, 0.0], [0.0, 6.2398, 0.0], [0.0, 0.0, 3.978]], "fractional_sites": [["Ti", 0.1964, 0.3727, 0.0], ["Ti", 0.8036, 0.6273, 0.0], ["Ti", 0.6273, 0.1964, 0.0], ["Ti", 0.3727, 0.8036, 0.0], ["Ga", 0.0, 0.0, 0.0], ["Ga", 0.5, 0.5, 0.5], ["Ga", 0.1041, 0.6825, 0.5], ["Ga", 0.8959, 0.3175, 0.5], ["Ga", 0.3175, 0.1041, 0.5], ["Ga", 0.6825, 0.8959, 0.5]]}, "notes_on_the_results": {"doubts": ["In HSE06 the program warned of a possible lower state, with a gap or unpaired spins, though true metals can get that warning too. None was searched for.", "The mean Hall coefficient's sign depends on the scattering: r²SCAN's for equal paths is the opposite of that for equal times, and so may be wrong."]}, "run_times": ["r²SCAN relaxation of the crystal, with a search for lower electronic states, in our DFT code (10 atoms): 107 s on 32 vCPUs (AMD EPYC).", "r²SCAN Fermi sheets at 295 K, with their orbits in a magnetic field, in our DFT code (10 atoms): 323 s on 16 vCPUs (AMD EPYC 9755).", "r²SCAN Fermi sheets at 0 K, with their orbits in a magnetic field, in our DFT code, 2 runs (10 atoms): 47 to 103 s each on 16 vCPUs (Intel Xeon).", "PBEsol Fermi sheets at 295 K, with their orbits in a magnetic field, in our DFT code (10 atoms): 136 s on 16 vCPUs (AMD EPYC).", "LAK Fermi sheets at 295 K, with their orbits in a magnetic field, in our DFT code (10 atoms): 251 s on 16 vCPUs (AMD EPYC 9755).", "HSE06 Fermi sheets at 295 K, with their orbits in a magnetic field, in our DFT code (10 atoms): 138 s on 16 vCPUs (AMD EPYC).", "r²SCAN with spin–orbit coupling Fermi sheets at 295 K, with their orbits in a magnetic field, in our DFT code (10 atoms): 282 s on 16 vCPUs (Intel Xeon)."]}